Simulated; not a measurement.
{"formula": "Sr3MnN3", "space_group": "Cmcm", "property": "effective masses", "method": {"name": "r²SCAN without spin–orbit coupling or phonons, as the bare bands' conductivity masses, averaged over each edge's carriers at 300 K", "program": "The DFT code and BoltzTraP2 26.3.1", "known_error": "We have no test on magnets, whose masses depend strongly on the functional."}, "notes": ["A carrier's mass is the harmonic mean over directions.", "The distance to the next band is the least at one k-point, among the states within 0.1 eV of the edge.", "The moments are held in their order, which a real crystal may have lost at 300 K. Another order, even of nearly the same energy, can halve or double a heavy mass.", "Coordinates of k are in the reciprocal axes of the conventional cell.", "The remaining notes are on the crystal's structure and ground state.", "r²SCAN can choose the wrong magnetic order, or give one to a crystal that really has none."], "caution": "Some of these results are doubtful; see the notes after them.", "values": {"electron_mass_mₑ": 1.0, "electron_masses_by_direction_mₑ": {"along a": 0.68, "along b": 1.1, "along c": 1.8}, "electron_density_of_states_mass_mₑ": 1.6, "effective_density_of_conduction_states_at_300_K_per_cm3": 5.3e+19, "conduction_bottom_at": "zone-boundary point k = (0.5, 0.5, 0.5)", "distance_to_the_next_conduction_band_of_its_spin_eV": 0.49, "hole_mass_mₑ": 1.3, "hole_masses_by_direction_mₑ": {"along c": 0.79, "along a": 1.1, "along b": 12}, "hole_density_of_states_mass_mₑ": 2.6, "effective_density_of_valence_states_at_300_K_per_cm3": 1.1e+20, "valence_top_at": "near k = (0.56, 0, 0)", "distance_to_the_next_valence_band_of_its_spin_eV": 0.45}, "structure": {"cell": {"a": 8.698, "b": 10.668, "c": 5.401}, "sites": [["Sr", "4c", 0, 0.1092, 0.25], ["Sr", "8g", 0.2065, 0.383, 0.25], ["Mn", "4c", 0, 0.7028, 0.25], ["N", "4c", 0, 0.8712, 0.25], ["N", "8g", 0.1837, 0.6303, 0.25]], "relaxed_in": "r²SCAN", "starting_structure": "a guess, made by putting other elements into another crystal's structure, and relaxing or resizing it with learned potentials"}, "ground_state": {"method": "r²SCAN", "program": "dft", "energy_above_hull_meV_per_atom": 16, "magnetic_order": "antiferromagnetic"}, "notes_on_the_results": {"notes": ["The gap of these bands, 0.35 eV, is well under HSE06's, 1.39, but HSE06 can overstate the gaps of such compounds, so either may be the nearer.", "The real crystal may be a metal, without these band edges.", "The remaining notes are on the crystal's structure and ground state.", "The crystal lies 16 meV per atom above another structure of this formula, one from the Materials Project in space group P6_3/m.", "Without a U, the gap in r²SCAN of a compound with moments on an open d shell can be several times too narrow."]}, "run_times": {"this_property": ["r²SCAN single point with band energies, 6 runs (14 atoms, 180 k-points, spin-polarised): from 20 s (bands at 1 k-point) to 57 s (bands at 320 k-points) on 16 vCPUs (AMD EPYC), summing to 4.0 min.", "BoltzTraP2, band interpolation and Boltzmann transport (14 atoms, 8 bands, 509 irreducible k-points): 4 s on 4 vCPUs (AMD EPYC).", "Together these used 65 vCPU-minutes."]}}